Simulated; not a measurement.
{"formula": "KAg2AsO4", "space_group": "I-42m", "property": "large polarons", "method": {"name": "r²SCAN, by Fröhlich's model and Feynman's solution of it, from the band masses, the Born charges and the vibrations at Γ", "program": "dft", "known_error": "In our tests on six simple semiconductors and halides, the electrons' coupling lay within 20% of the value that follows from measurements in five (listed by Devreese, arXiv:cond-mat/0004497) and was half of it in CuCl (whose measured phonon we took from memory), and holes, edges of d or f bands and compounds of Pb, Bi or Po weren't tested."}, "notes": ["Spin–orbit coupling is left out. Where an edge is made of the levels of As, other than s levels, it can change that carrier's mass severalfold, and the other values change with the mass.", "Masses are in electron masses, at the polar phonons' energy from each band edge, and α is the Fröhlich coupling. The model leaves out short-range forces, which can trap a carrier whatever its α.", "Here k is in the reciprocal vectors of the cell that is given.", "The remaining notes are on the crystal's structure and ground state.", "r²SCAN puts Cu's and Ag's filled d levels too high, so such a compound's gap is typically 0.8 to 1.5 eV too narrow, and can close."], "caution": "Some of these results are doubtful; see the notes after them.", "values": {"electron_frohlich_coupling": null, "electron_polaron_binding_meV": null, "electron_polaron_mass_m_e": null, "hole_frohlich_coupling": null, "hole_polaron_binding_meV": null, "hole_polaron_mass_m_e": null, "mean_longitudinal_polar_phonon_meV": null}, "structure": {"cell": {"a": 5.936, "c": 6.942}, "sites": [["K", "2a", 0, 0, 0], ["Ag", "4d", 0, 0.5, 0.25], ["As", "2b", 0, 0, 0.5], ["O", "8i", 0.1668, 0.1668, 0.6394]], "relaxed_in": "r²SCAN", "starting_structure": "a measured one from the Crystallography Open Database"}, "ground_state": {"method": "r²SCAN", "program": "dft", "energy_above_hull_meV_per_atom": 0, "magnetic_order": "none"}, "notes_on_the_results": {"notes": ["A vibration at Γ is imaginary, at 36i cm⁻¹, so the crystal would distort. That vibration's kinetic energy is 100% Ag.", "ε∞ is 3.76. What follows is for the undistorted crystal, and leaves out any vibration that stays imaginary with the long wave's own field. By the others, 1/ε∞ − 1/ε₀, as a mean over directions, is 0.176. The longitudinal polar modes that screen most lie between 9 and 100 meV. One mean stands for them only roughly. Of all this, only ε∞ counts as a value.", "Electrons, at Γ: the conductivity mass is 0.33, and α uses ⟨√m⟩² = 0.33. Summed over the polar modes, α is 2.35, and with a mean phonon of 30 meV the length √(ħ/2mω) is 19.9 Å. The polaron is bound by 71.7 meV, and its mass is 0.52. None of these numbers for the electrons counts as a value, since the crystal would distort.", "Holes, at the zone-boundary point k = (0, 0, 1): the conductivity mass is 1.2, and α uses ⟨√m⟩² = 1.2. Summed over the polar modes, α is 4.61, and with a mean phonon of 29 meV the length √(ħ/2mω) is 10.4 Å. The polaron is bound by 144 meV, and its mass is 3.9. None of these numbers for the holes counts as a value, since the crystal would distort.", "With so narrow a calculated gap, ε∞ and a light band's mass can be far off, and the polarons' values with them."]}, "run_times": {"this_property": ["r²SCAN DFPT Γ-point phonons, permittivity and Born charges with their ground state (8 atoms, 5×5×5 k-mesh, further k-points of its own for the field's response): 24 s on 16 vCPUs (AMD EPYC).", "r²SCAN single point with band energies, 2 runs (8 atoms, 192 k-points, bands at 49 k-points): 10 to 12 s each on 4 vCPUs (AMD EPYC).", "Together these used 7.9 vCPU-minutes."]}}